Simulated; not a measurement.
{"material": "Li on ZnO(000-1)", "family": "contacts to zinc oxide and gallium oxide", "design": {"semiconductor": "ZnO", "face": "(000-1)", "contact": "Li"}, "name": "Li on ZnO(000-1)", "semiconductor": "ZnO", "semiconductor_face": "(000-1)", "contact": "Li", "contact_structure": "bcc", "contact_space_group": "Im-3m", "spin": "none, so any magnetic order is left out", "terminating_element": null, "segregated_element": null, "method": "Periodic cells of alternating semiconductor and contact, each with two interfaces and its own orientation of the contact, which takes the strain. The learned potential PET-MAD chose each cell's endings and arrangement. Our DFT code then relaxed all but the semiconductor's middle in r²SCAN (PAW, 480 eV). A barrier joins r²SCAN's Fermi level to the bulk's HSE06 band edges through the electrostatic potential in that middle, with spin–orbit coupling in the valence edge. It is the named face's, and the interface energy is the mean of that face's and the opposite one's. The interface energy is against the bulk semiconductor and the strained contact, whose strain energy is the learned potential's, at the chemical potentials given, which are in the middle of any range that is left free, and against the pure element for any added atoms. That with no reservoir has each cell at the potentials that favour it least, of those that the two crystals allow. A relaxation has settled once its forces are under 0.12 eV/Å and the next step promises under 0.03 eV, or once they are under 0.35 eV/Å and two steps have gained under 0.03 eV.", "check_against_measurements": {"summary": "This method failed its comparison with measurements on such contacts. Against published electron barriers of 28 contacts on ZnO and β-Ga₂O₃, it was 0.57 eV off (root mean square), and 0.28 eV too low on average. The difference between two contacts was 0.75 eV off, which is worse than the 0.25 eV of predicting none, as it makes barriers vary with the metal far more than measured ones do. Compounds and interface energies are unchecked. That comparison came before the search was made to favour stoichiometric faces, and a rerun of most of its cases was still worse than predicting none. The calculated gaps of ZnO and β-Ga₂O₃ are only 2.50 and 4.19 eV, against a measured 3.35 (as quoted in Allen's thesis, University of Canterbury, 2008) and 4.88 (as quoted by Mock et al., Physical Review B 96, 245205, 2017), so hole barriers are probably too low. So these values are this method's, and aren't known to be a real contact's.", "properties": {}}, "notes": ["on this polar face the barrier is rough, as the potential's slope in the semiconductor's middle is followed in a straight line to the face", "every interface is clean and at 0 K; the search lets the outer 3 to 4 Å of each crystal mix, which for a reactive metal can take up most or all of the contact, as that may be only 11 Å thick", "the search is short and can miss the lowest arrangement, and the barriers have no image lowering or band bending", "the k-mesh is shifted to leave out the zone's centre, so states at a band's very edge aren't sampled; a negative barrier means that the Fermi level lies in the band, and its size is rough", "VASP supplied the band edges' small steps from the k-mesh to the true extrema, and the spin–orbit shift", "in choosing the cells, any more or less O than a stoichiometric face has was priced at whichever end of the semiconductor's range of chemical potentials favours it least", "the search could add or remove outer atoms, so the element that meets the contact needn't be the one that usually ends this face"], "caution": "Some of these results are doubtful; see the notes after them.", "electron_barrier_eV": -0.32, "hole_barrier_eV": 2.82, "hse06_band_gap_eV": 2.5, "interface_energy_J_per_m2": -6.44, "interface_energy_with_no_reservoir_J_per_m2": -4.04, "values_are": "means over the cells", "cells_without_a_result": 0, "barrier_standard_error_eV": 0.27, "barrier_standard_error_is": "from the 0.27 eV by which such a contact's cells usually scatter", "chemical_potentials_against_the_elements_eV": {"Zn": -1.64, "O": -1.64, "Li": 0.0}, "cells": [{"contact_face": "(211)", "contact_strains_percent": [-1.2, -6.8], "area_angstrom2": 27.3, "formula": "Li17O29Zn24", "electron_barrier_eV": -0.32, "hole_barrier_eV": 2.82, "interface_energy_J_per_m2": -6.44, "rough_electron_barrier_at_the_opposite_face_eV": 0.51, "depth_of_the_deepest_atom_whose_bonding_differs_from_the_bulks_angstrom": 5.2, "k_mesh": [6, 6, 1], "largest_force_eV_per_angstrom": 0.053, "relaxation_settled": true, "thickest_mixed_layer_angstrom": 3.5, "contact_atoms": 17, "contact_atoms_over_3.6_angstrom_from_the_semiconductors": 0, "structure_from_the_learned_potential": {"lattice_angstrom": [[4.858, 2.805, 0.0], [-4.858, 2.805, 0.0], [3.957, 0.482, 30.607]], "species": ["O", "Li", "Li", "O", "O", "Li", "Li", "O", "Li", "Li", "Zn", "O", "O", "O", "Zn", "Zn", "Zn", "Zn", "Zn", "O", "O", "O", "Zn", "Zn", "Zn", "O", "O", "O", "Zn", "Zn", "Zn", "O", "O", "O", "Zn", "Zn", "Zn", "O", "O", "O", "Zn", "Zn", "Zn", "O", "O", "O", "Zn", "Zn", "Zn", "O", "O", "O", "Zn", "Zn", "Zn", "Li", "Li", "Li", "O", "O", "Li", "Li", "Li", "Li", "O", "O", "Li", "Li", "Li", "Li"], "cartesian_positions_angstrom": [[-2.264, 1.777, -13.403], [-0.899, 1.424, -12.163], [-3.809, 2.019, -12.052], [0.239, 2.97, -12.005], [3.332, 2.711, -11.201], [-1.43, 3.634, -11.142], [1.326, 1.995, -10.697], [-3.186, 2.892, -10.396], [-0.166, -0.174, -9.932], [-2.557, 1.131, -10.148], [1.752, 0.712, -8.474], [1.583, 2.686, -8.899], [-0.023, -0.141, -7.748], [-1.581, 2.647, -7.561], [0.233, 3.442, -7.687], [2.984, 3.438, -7.588], [-1.656, 2.812, -5.516], [0.033, -0.002, -5.584], [1.612, 2.819, -5.626], [1.601, 0.942, -4.921], [-1.576, 0.935, -4.91], [-0.031, 3.755, -4.916], [1.619, 0.935, -2.929], [-1.619, 0.935, -2.929], [0.0, 3.74, -2.929], [-1.619, 2.805, -2.296], [0.0, 0.0, -2.296], [1.619, 2.805, -2.296], [-1.619, 2.805, -0.316], [0.0, 0.0, -0.316], [1.619, 2.805, -0.316], [1.619, 0.935, 0.316], [-1.619, 0.935, 0.316], [0.0, 3.74, 0.316], [1.619, 0.935, 2.296], [-1.619, 0.935, 2.296], [0.0, 3.74, 2.296], [-1.619, 2.805, 2.929], [0.0, 0.0, 2.929], [1.619, 2.805, 2.929], [-1.626, 2.811, 4.886], [0.003, 0.002, 4.906], [1.617, 2.792, 4.898], [1.624, 0.93, 5.565], [-1.626, 0.944, 5.528], [-0.003, 3.733, 5.535], [-1.653, 0.992, 7.476], [-0.008, 3.713, 7.489], [-3.207, 3.714, 7.536], [4.84, 2.806, 8.058], [1.629, 2.8, 8.136], [-1.61, 2.807, 8.264], [4.317, 2.8, 9.924], [1.555, 2.654, 10.115], [-1.038, 2.965, 10.239], [-3.444, 1.927, 12.074], [-1.253, 4.581, 12.239], [-0.679, 1.339, 12.115], [-1.808, 2.807, 12.425], [4.91, 2.693, 13.284], [-0.557, 3.039, 13.913], [1.525, 1.129, 13.294], [3.478, 3.36, 14.394], [1.616, 4.573, 14.506], [1.607, 2.691, 14.262], [-1.527, 2.313, 15.449], [2.505, 1.276, 15.782], [0.442, 2.452, 15.864], [6.023, 3.427, 17.983], [3.03, 3.827, 17.008]]}, "structure_relaxed_in_r2scan": {"lattice_angstrom": [[4.858, 2.805, 0.0], [-4.858, 2.805, 0.0], [3.984, 0.439, 30.593]], "species": ["O", "Li", "Li", "O", "O", "Li", "Li", "O", "Li", "Li", "Zn", "O", "O", "O", "Zn", "Zn", "Zn", "Zn", "Zn", "O", "O", "O", "Zn", "Zn", "Zn", "O", "O", "O", "Zn", "Zn", "Zn", "O", "O", "O", "Zn", "Zn", "Zn", "O", "O", "O", "Zn", "Zn", "Zn", "O", "O", "O", "Zn", "Zn", "Zn", "O", "O", "O", "Zn", "Zn", "Zn", "Li", "Li", "Li", "O", "O", "Li", "Li", "Li", "Li", "O", "O", "Li", "Li", "Li", "Li"], "cartesian_positions_angstrom": [[-2.286, 1.82, -13.402], [-0.89, 1.432, -12.197], [-3.844, 2.034, -12.051], [0.247, 2.953, -12.055], [3.37, 2.708, -11.248], [-1.415, 3.626, -11.158], [1.333, 1.974, -10.734], [-3.176, 2.884, -10.412], [-0.164, -0.167, -9.908], [-2.533, 1.125, -10.169], [1.762, 0.725, -8.493], [1.574, 2.68, -8.961], [-0.041, -0.144, -7.787], [-1.578, 2.641, -7.587], [0.249, 3.43, -7.701], [2.952, 3.421, -7.595], [-1.652, 2.805, -5.541], [0.027, -0.007, -5.613], [1.613, 2.812, -5.594], [1.601, 0.934, -4.923], [-1.567, 0.936, -4.896], [-0.033, 3.757, -4.907], [1.619, 0.935, -2.929], [-1.619, 0.935, -2.929], [0.0, 3.74, -2.929], [-1.619, 2.805, -2.296], [0.0, 0.0, -2.296], [1.619, 2.805, -2.296], [-1.619, 2.805, -0.316], [0.0, 0.0, -0.316], [1.619, 2.805, -0.316], [1.619, 0.935, 0.316], [-1.619, 0.935, 0.316], [0.0, 3.74, 0.316], [1.619, 0.935, 2.296], [-1.619, 0.935, 2.296], [0.0, 3.74, 2.296], [-1.619, 2.805, 2.929], [0.0, 0.0, 2.929], [1.619, 2.805, 2.929], [-1.634, 2.808, 4.889], [-0.008, 0.001, 4.914], [1.61, 2.79, 4.904], [1.617, 0.926, 5.56], [-1.637, 0.943, 5.528], [-0.012, 3.73, 5.529], [-1.675, 0.988, 7.492], [-0.026, 3.708, 7.494], [-3.225, 3.711, 7.545], [4.815, 2.805, 8.035], [1.605, 2.791, 8.117], [-1.624, 2.804, 8.263], [4.338, 2.757, 9.916], [1.513, 2.582, 10.106], [-1.065, 3.016, 10.255], [-3.42, 1.978, 12.006], [-1.186, 4.582, 12.236], [-0.613, 1.339, 12.117], [-1.756, 2.809, 12.384], [4.947, 2.698, 13.303], [-0.517, 3.024, 13.9], [1.569, 1.139, 13.295], [3.483, 3.374, 14.388], [1.596, 4.57, 14.47], [1.605, 2.685, 14.277], [-1.527, 2.32, 15.428], [2.498, 1.284, 15.759], [0.452, 2.456, 15.859], [6.053, 3.417, 17.954], [3.027, 3.831, 16.988]]}}], "notes_on_the_results": {"notes": ["in cell 1 the two interfaces together hold much more O than the semiconductor's formula gives, as the search could add and remove atoms; a real contact with less O to draw on could have another barrier", "in cell 1 none of the contact's atoms is clear of the semiconductor's, so the Fermi level is the reacted layer's, which needn't be a metal", "at electron barriers under 0.37 eV the Fermi level is inside r²SCAN's own conduction band, whose electrons may hold the barrier up", "in its cell the two crystals have mixed, so the interface isn't abrupt: the barrier there is that of the mixed layer found, and not of the contact's own crystal and face, and the interface energy includes the heat of that reaction, as far as this thin cell and short search let it go", "the search could add or remove atoms at the chemical potentials given, as if from a reservoir, and the interface energy includes what that gained; had the two crystals been their only source, with pure elements left over, the same cells would give −4.04 J/m², or less if those elements reacted in turn"]}, "run_times": ["structure search with the learned potential PET-MAD, 4 runs (70 to 190 atoms): 375 to 880 s each on 16 vCPUs (AMD EPYC, Intel Xeon).", "r²SCAN relaxation in our DFT code (70 atoms): 132 s on 16 vCPUs (Intel Xeon).", "r²SCAN single point in our DFT code (70 atoms): 84 s on 16 vCPUs (AMD EPYC)."]}